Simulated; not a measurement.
{"formula": "Dy3Rh3Ga8", "space_group": "Immm", "property": "electric field gradients and quadrupole couplings", "method": {"name": "r²SCAN", "program": "our DFT code", "known_error": "In our tests on 74 crystals, 83 quadrupole couplings of various elements lay typically 10% from the measured ones, and within 25% four times in five, though small ones can be far off."}, "notes": ["The gradients are for atoms at rest. Vzz is the tensor's principal value of largest size. A coupling is the size of eQVzz/h, for the isotope's tabulated quadrupole moment Q (Stone, IAEA, INDC(NDS)-0833, 2021). A site's number counts its element's sites in the structure's order.", "In our tests on five metals of lanthanides with 4f in the core, each relaxed in both codes, our DFT code's and VASP's gradients at atoms other than the lanthanide and Pt differed by up to a quarter, and small ones and their asymmetries by more.", "Any hyperfine field from the 4f moments of Dy is left out.", "The remaining notes are on the crystal's structure and ground state.", "Dy is calculated as trivalent, with its 4f electrons held in the core, so their moment and levels are left out. Its PAW file is pslibrary's, regenerated with an added f projector that was set by agreement with VASP."], "caution": "Some of these results are doubtful; see the notes after them.", "structure": {"cell": {"a": 4.164, "b": 9.712, "c": 12.258}, "sites": [["Dy", "2a", 0, 0, 0], ["Dy", "4i", 0, 0, 0.3297], ["Rh", "2d", 0.5, 0, 0.5], ["Rh", "4h", 0, 0.2221, 0.5], ["Ga", "8l", 0, 0.2825, 0.1226], ["Ga", "8l", 0, 0.3696, 0.3299]], "relaxed_in": "r²SCAN", "starting_structure": "a calculated one from the Materials Project"}, "values": {"sites": {"Dy1": {"Vzz_1e21_V_per_m2": null}, "Dy2": {"Vzz_1e21_V_per_m2": null}, "Rh1": {"Vzz_1e21_V_per_m2": -5.15, "asymmetry": 0.09}, "Rh2": {"Vzz_1e21_V_per_m2": -2.07, "asymmetry": 0.52}, "Ga1": {"Vzz_1e21_V_per_m2": -2.93, "asymmetry": 0.9, "Vzz_axis": "along a", "isotope": "69Ga", "quadrupole_coupling_size_MHz": 12.1, "highest_NQR_line_MHz": 6.81}, "Ga2": {"Vzz_1e21_V_per_m2": -5.7, "asymmetry": 0.55, "Vzz_axis": "towards a neighbouring Rh", "isotope": "69Ga", "quadrupole_coupling_size_MHz": 23.6, "highest_NQR_line_MHz": 12.4}}}, "ground_state": {"method": "r²SCAN", "program": "our DFT code", "energy_above_hull_meV_per_atom": 37, "magnetic_order_without_4f_moments": "none"}, "notes_on_the_results": {"notes": ["In 10²¹ V/m², Vzz comes out as −4.85 (asymmetry 0.75) at Dy1 and +7.79 (asymmetry 0.84) at Dy2. That isn't given as a value, since the 4f electrons are frozen as a round shell, which leaves out their own gradient.", "By Löwdin's projections, Ga1's p orbital along the axis of Vzz holds 0.78 electrons, and the two across it 0.74 each on average; Ga2's p orbital along the axis of Vzz holds 0.81 electrons, and the two across it 0.73 each on average. These counts move charge from anions to cations, so they compare only between sites with like neighbours, and to about 0.03 electron. In our tests an imbalance of under 0.2 electron followed the gradient poorly.", "At Rh1 and Rh2, a coarser mesh of k-points may change the gradient by up to a quarter, or by 0.04 × 10²¹ V/m² where it is small.", "Where the asymmetry is near 1, Vzz's sign and axis say little."]}, "run_times": {"this_property": ["Our DFT code, r²SCAN single point with electric field gradients, 2 runs (14 atoms): 17 s (375 k-points) and 35 s (768 k-points) on 16 vCPUs (AMD EPYC).", "Our DFT code, r²SCAN single point (14 atoms, 375 k-points): 22 s on 16 vCPUs (AMD EPYC).", "Together these used 20 vCPU-minutes."]}}